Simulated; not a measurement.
{"formula": "FeGe2O4", "space_group": "P4_122", "property": "Bader charges", "method": {"name": "r²SCAN+U (U = 2.5 eV on Fe), with Bader's analysis of the density", "program": "our DFT code", "known_error": "In our tests on over 100 crystals, our DFT code's and VASP's mean charges of an element differed by 0.01 e in the median, and by about 0.3 e at most, in perchlorates, where our DFT code's match a calculation with all the electrons."}, "notes": ["Sites are numbered by element in the order of the structure's list, and are given only where an element's atoms differ by 0.05 e or more.", "A Bader charge is not an oxidation state: in a salt it's usually smaller, and in an alloy it also counts how the atoms share the space.", "Our own script averages the atoms' charges, and gives any maximum of the density on a bond between two like atoms of a non-metal or metalloid to those atoms.", "The remaining notes are on the crystal's structure and ground state.", "In our tests on oxides, the gap in r²SCAN with a U missed measured ones by 0.5 eV on average, and was about as often too wide as too narrow.", "r²SCAN+U can choose the wrong magnetic order, or give one to a crystal that really has none."], "caution": "The crystal's structure or ground state is in some doubt; see the notes after the results.", "values": {"mean_charges_e": {"Fe": 1.44, "Ge": 1.92, "O": -1.32}, "charges_of_unlike_sites_e": {"Ge1": 2.48, "Ge2": 1.35}, "mean_basin_volumes_Å3": {"Fe": 10.7, "Ge": 11.4, "O": 12.4}}, "structure": {"cell": {"a": 6.386, "c": 8.177}, "sites": [["Fe", "4a", 0, 0.2535, 0], ["Ge", "4b", 0.5, 0.2638, 0], ["Ge", "4c", 0.2505, 0.2505, 0.375], ["O", "8d", 0.072, 0.2868, 0.7579], ["O", "8d", 0.29, 0.4882, 0.9878]], "relaxed_in": "r²SCAN+U (U = 2.5 eV on Fe)", "starting_structure": "a calculated one from the Open Quantum Materials Database"}, "ground_state": {"method": "r²SCAN+U", "program": "our DFT code", "energy_above_hull_meV_per_atom": 238, "magnetic_order": "ferromagnetic", "kind_of_order_is_decided_in_this_method": false}, "notes_on_the_results": {"notes": ["The remaining notes are on the crystal's structure and ground state.", "The magnetic order is undecided, since the lowest states are too close to rank with confidence.", "The gap depends on the order: in r²SCAN+U and on the same k-points, another state, with opposed spins and no net moment, has a gap that is 0.15 eV wider."]}, "run_times": {"this_property": ["Our DFT code, r²SCAN+U single point with Bader charges (28 atoms, 108 k-points, spin-polarised): 1.9 min on 16 vCPUs (Intel Xeon)."]}}